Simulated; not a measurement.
{"formula": "CaZrBi", "space_group": "I4/mmm", "property": "relaxed structure and formation energy", "method": {"name": "r²SCAN+rVV10", "program": "dft"}, "notes": ["A learned potential took the relaxation's first steps, and DFT finished it. No distortion of lower symmetry was looked for, except any that an order of spins or orbitals brings, so the crystal may be unstable against one.", "The values with spin–orbit coupling rest on a further run, with no atom moved. All the others leave it out. In our tests on four compounds of Pb, formation energies lay 0.12 eV per atom below measured enthalpies on average without the coupling, and 0.03 below with it.", "The hull is built from a list of measured and predicted phases of these elements, in the same method. Most of those were relaxed by a learned potential and then loosely by DFT, which in a few left the potential's cell as it was.", "In our tests the cohesive energies of 22 transition metals missed by 0.4 eV per atom on average, and a compound carries its elements' errors in proportion.", "Without spin–orbit coupling, which lowers free atoms of Tl, Pb, Bi and Po, the cohesive energy is too high.", "The states at the Fermi level are averaged over about 0.1 eV."], "values": {"formation_energy_eV_per_atom": -0.678, "energy_above_hull_meV_per_atom": 61, "cohesive_energy_eV_per_atom": 4.26, "band_gap_eV": 0.0, "states_at_fermi_level_per_eV_per_atom": 0.76, "unenhanced_sommerfeld_coefficient_mJ_per_K2_per_mol_of_atoms": 1.78, "density_g_per_cm3": 6.8, "volume_Å3_per_atom": 27.71, "magnetic_order": "none", "formation_energy_with_spin_orbit_eV_per_atom": -0.652, "band_gap_with_spin_orbit_eV": 0.0, "states_at_fermi_level_with_spin_orbit_per_eV_per_atom": 0.76, "dimensions_of_bonding": 3, "is_polar": false, "nearest_neighbours_Å": {"Zr–Zr": 3.13, "Zr–Bi": 3.14, "Ca–Bi": 3.2}, "neighbours": {"Ca": "5 Bi (4 at 3.20 and 1 at 3.34 Å), 4 Zr at 3.66 Å and 4 Ca at 4.10 Å", "Zr": "4 Zr at 3.13 Å, 4 Bi at 3.14 Å and 4 Ca at 3.66 Å [distorted cuboctahedron]", "Bi": "4 Zr at 3.14 Å and 5 Ca (4 at 3.20 and 1 at 3.34 Å)"}, "lowest_mixture_of_other_formulas": [{"formula": "Ca5Bi3", "space_group": "Pnma", "share_of_atoms": 0.533, "formation_energy_eV_per_atom": -1.048, "structure_is_from": "the Materials Project"}, {"formula": "Zr3Bi", "space_group": "I-4", "share_of_atoms": 0.267, "formation_energy_eV_per_atom": -0.342, "structure_is_from": "the Materials Project"}, {"formula": "Zr2Bi", "space_group": "I4/mmm", "share_of_atoms": 0.2, "formation_energy_eV_per_atom": -0.444, "structure_is_by_analogy": true}], "energy_above_that_mixture_meV_per_atom": 61}, "structure": {"cell": {"a": 4.425, "c": 16.976}, "sites": [["Ca", "4e", 0, 0, 0.172], ["Zr", "4c", 0, 0.5, 0], ["Bi", "4e", 0, 0, 0.3685]], "relaxed_in": "r²SCAN+rVV10", "before_relaxation": {"source": "a calculated one from the Open Quantum Materials Database", "space_group": "I4/mmm", "cell": {"a": 4.438, "c": 17.03}, "sites": [["Ca", "4e", 0, 0, 0.1711], ["Zr", "4c", 0, 0.5, 0], ["Bi", "4e", 0, 0, 0.3678]]}}, "notes_on_the_results": {"notes": ["The formation energy is relative to fcc Ca, ω-Zr (lower in r²SCAN+rVV10 than its usual form) and rhombohedral Bi.", "Another structure of this formula, one from OQMD in space group P4/nmm, lies 52 meV per atom below the crystal. That structure has a formation energy of −0.729 eV per atom and 27.5 Å³ per atom, and is listed with 6 atoms in its primitive cell. On its own mesh of k-points, that structure's gap is zero in r²SCAN+rVV10.", "No lower state came from starting with parallel or opposed spins. The first, coarse run had moments, which died in the relaxation."], "on_the_method": {"known_error": "On compounds with a large volume per atom in our tests, it missed measured formation enthalpies by 0.06 eV per atom and volumes by 1.7% on average. Its competing phases and elements may have used any of our builds. Put on one zero, their energies agreed within 0.13 meV per atom in nine of ten, but about one magnetic run in fifty ended in another state."}}, "run_times": {"relaxation_and_ground_state": ["The learned potential PET-MAD, first guess at the structure, which DFT may not use (6 atoms): 12 s on 4 vCPUs (AMD EPYC).", "r²SCAN+rVV10 single point, 8 runs (6 atoms): from 9 s (400 k-points, light settings) to 21 s (400 k-points, spin-polarised, light settings) on 4 vCPUs, summing to 1.9 min.", "r²SCAN+rVV10 single point, 4 runs (spin-polarised, light settings): from 8 s (6 atoms, 400 k-points) to 44 s (12 atoms, 288 k-points) on 16 vCPUs (AMD EPYC), summing to 74 s.", "r²SCAN+rVV10 relaxation, 2 runs (6 atoms, 243 k-points, spin-polarised, 5 steps): 11 to 13 s each on 16 vCPUs (AMD EPYC).", "r²SCAN+rVV10 single point with band energies (6 atoms, 400 k-points, bands at 157 k-points): 7 s on 16 vCPUs (AMD EPYC).", "r²SCAN+rVV10 single point with density of states (6 atoms, 147 k-points, 1,176-point k-mesh for the density of states): 14 s on 4 vCPUs (Intel Xeon).", "r²SCAN+rVV10+SOC single point with density of states (6 atoms, 147 k-points, 1,176-point k-mesh for the density of states): 18 s on 16 vCPUs (AMD EPYC).", "Together these used 42 vCPU-minutes."]}}